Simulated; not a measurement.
{"material": "amorphous HfSiO₄", "defect": "Fe in place of Si", "method": "These results are calculated by density functional theory, in the hybrid HSE06 unless a key names another functional. The film is modelled by 6 periodic cells, with no surface, which were chosen from 8 for a low energy, a wide gap and few dangling bonds. First the learned potential PET-MAD-S 1.6 quenched them from the melt at about 70 K/ps, with springs to keep hot anions from pairing. r²SCAN then aged each by keeping whichever of over 100 local disturbances lowered it, and r²SCAN+rVV10 relaxed it to zero stress. Plain r²SCAN then relaxed its atoms once more. Each site is a random Si atom of a cell. The film only relaxes about the defect, and isn't melted or annealed with it, so an impurity that was there during growth may be bonded otherwise. Our plane-wave PAW DFT code relaxed each charge at fixed volume and spin, first in r²SCAN (500 eV) from distorted starts and from the neighbouring charges' structures, and then in HSE06 (450 eV) from the best of those, at Γ. Spin–orbit coupling and zero-point motion are left out. Charged cells have Kumagai and Oba's correction, and vertical levels that of Gake et al., both in our own code, with the film's dielectric constants from perturbation theory in r²SCAN, at Γ in one to three of its cells.", "known_error": "In our tests, mostly on vacancies, H and main-group guests in oxides and nitrides, a site's thermodynamic level in HSE06 moved by 0.05 eV in VASP at the same structures (root mean square), by 0.2 in a cell four times as large, and by 0.2 with 60% more starts, which moved a mean of six sites by 0.1. Most hardly moved, and a few by 1 eV or more. Those starts moved HSE06's vertical levels by 0.4 eV, and formation energies in both HSE06 and r²SCAN by 0.2, apart from two sites in Si₃N₄. Where we compared them, HSE06's gaps of such cells lay from about 1.5 eV under measured ones (SiO₂ and AlN) to about 1 over (Nb₂O₅), so whether a level near an edge is in a real film's gap isn't settled.", "check_against_measurements": "In HSE06, eleven vertical levels in amorphous oxides were 0.9 eV from measured absorption, photoemission and detrapping energies (root mean square), which misses our bar of 0.6, though an absorption also has the attraction that these leave out. The error in a change was 1.2 eV, against 2.1 for predicting none. HSE06's thermodynamic levels in two silicate glasses failed against redox potentials in melts: under 80% of pairs were in order, and changes were worse than predicting none. A melt compensates each charge and these cells don't, and the errors follow the defect's charge, by about 1 eV for each unit.", "definitions": "A level is the Fermi level at which two relaxed charges are equal in energy, whatever barrier lies between them. A vertical level keeps the atoms of its first charge, and has no attraction between electron and hole. Each method's edges are its own highest filled and lowest empty levels of the same cell with nothing added. They can be tail states, and they and the film's own traps can lie on the miscoordinated atoms that a fast quench leaves. U is the level at which a charge gains an electron less that at which it loses one. It is given only at sites where every carrier is on or beside the defect, and the spin on the Fe changes in both steps with no bond between anions made or broken, so its mean needn't be the difference of the mean levels. A carrier counts as spread if under about half of it lies in a sphere of 15 atoms' volume. So small a cell can't hold a shallow, hydrogen-like state. A state with no unpaired electron is spin-restricted. Each method has its own state of each charge, which is the lowest that it found, except that one with a spread carrier has to be 0.7 eV lower to count, and one with a carrier trapped elsewhere 0.5 eV. Charges that weren't tried can be lower, as the film itself can trap further carriers. A bond is any contact within 0.45 Å of the covalent radii's sum that no third atom bridges at over 80°. Formation energies have the Fermi level at the method's own valence edge, and exchange atoms with bcc Fe and Si. They leave out what the glass itself gained, where undoing the defect shows a gain. If the Fe held all the change, its formal valence would be the charge plus 4. An atom's spin or share is that in its Voronoi cell.", "charges_tried": ["+1", "0", "−1", "−2", "−3"], "site": "2 of 6", "place_angstrom": [7.13, 9.71, 6.02], "bonds_of_the_Si_that_was_there_in_r2scan": "O at 1.59, O at 1.61, O at 1.64, O at 1.65 Å", "the_host_cells_atoms_by_number_of_bonds_in_r2scan": {"Hf": {"5": 3, "6": 8, "7": 5, "8": 2}, "O": {"2": 35, "3": 32, "4": 5}, "Si": {"4": 18}}, "structure_before_relaxing_made_from_the_r2scan_host": {"lattice_angstrom": [[11.216, -0.168, -0.146], [-0.168, 11.274, -0.493], [-0.139, -0.49, 11.715]], "positions_angstrom": {"Hf1": [1.93, 1.25, 8.39], "Hf2": [2.91, 9.06, 1.54], "Hf3": [10.09, 8.39, 4.92], "Hf4": [0.16, 4.84, 1.02], "Hf5": [9.53, 5.81, 10.0], "Hf6": [2.87, 10.13, 9.76], "Hf7": [6.29, 4.38, 2.33], "Hf8": [3.73, 6.86, 9.02], "Hf9": [10.75, 9.46, 1.72], "Hf10": [5.75, 0.67, 1.84], "Hf11": [1.45, 8.65, 7.02], "Hf12": [9.83, 2.53, 3.53], "Hf13": [9.43, 9.12, 8.58], "Hf14": [6.83, 5.53, 8.17], "Hf15": [1.08, 7.36, 10.75], "Hf16": [6.08, 7.21, 0.32], "Hf17": [0.97, 0.13, 5.03], "Hf18": [6.47, 8.53, 9.3], "O19": [9.74, 5.62, 2.14], "O20": [7.27, 0.01, 6.18], "O21": [1.06, 9.47, 5.3], "O22": [1.35, 10.7, 2.19], "O23": [5.61, 6.73, 10.04], "O24": [9.31, 8.12, 2.23], "O25": [11.22, 6.27, -0.28], "O26": [7.49, 9.39, 7.6], "O27": [4.58, 8.04, 1.12], "O28": [2.6, 1.83, 1.89], "O29": [9.45, 2.21, 8.17], "O30": [4.78, 4.81, 3.42], "O31": [7.71, 4.03, 3.76], "O32": [6.89, 4.81, 6.34], "O33": [3.09, 2.79, 7.92], "O34": [0.94, 1.02, 6.74], "O35": [7.64, 3.45, 0.33], "O36": [2.51, 5.75, 4.5], "O37": [10.19, -0.3, 8.95], "O38": [7.93, 9.89, 9.94], "O39": [8.47, 1.25, 4.09], "O40": [7.17, 4.47, 9.86], "O41": [9.7, 3.88, 11.03], "O42": [3.83, 0.64, 9.33], "O43": [7.16, 6.43, 2.04], "O44": [5.62, 9.14, 5.75], "O45": [0.48, 1.97, 9.48], "O46": [6.55, 2.37, 5.43], "O47": [9.89, 2.95, 1.48], "O48": [4.76, 4.96, 8.35], "O49": [11.25, 4.01, 7.08], "O50": [0.69, 6.78, 6.68], "O51": [2.0, 0.77, -0.49], "O52": [8.05, 7.11, 8.97], "O53": [5.71, 2.35, 10.27], "O54": [11.26, 1.35, 3.76], "O55": [1.95, -0.84, 8.53], "O56": [7.51, 0.28, 1.08], "O57": [3.42, 7.96, 6.87], "O58": [9.55, 10.2, 0.39], "O59": [0.28, 7.05, 3.86], "O60": [8.51, 6.8, -0.02], "O61": [8.97, 4.82, 8.13], "O62": [2.76, 0.8, 4.42], "O63": [4.92, 6.66, 5.15], "O64": [4.0, 4.26, 5.93], "O65": [10.4, 7.92, 9.88], "O66": [4.52, 8.95, 9.31], "O67": [2.79, 6.28, 10.58], "O68": [2.41, 8.95, 11.32], "O69": [0.91, 8.43, 1.08], "O70": [9.02, 3.35, 5.86], "O71": [3.8, 10.9, 1.83], "O72": [0.2, 5.91, 9.16], "O73": [5.77, 7.29, 7.58], "O74": [6.1, 0.27, 3.76], "O75": [1.98, 8.13, 9.0], "O76": [10.45, 9.96, 3.64], "O77": [1.57, 5.7, 2.08], "O78": [9.32, 1.36, 10.7], "O79": [4.89, 0.57, -0.14], "O80": [2.42, 5.34, 7.86], "O81": [9.3, 6.49, 4.73], "O82": [10.82, 4.25, 3.93], "O83": [3.54, 2.85, -0.38], "O84": [6.97, 9.04, -0.13], "O85": [8.25, 8.99, 5.14], "O86": [5.72, 2.57, 1.97], "O87": [-0.79, 8.85, 7.06], "O88": [5.74, 5.06, 0.31], "O89": [2.63, 7.98, 3.17], "O90": [1.11, 3.29, 0.37], "Si91": [7.08, 0.92, 4.85], "Si92": [2.23, 2.15, 0.32], "Si93": [10.29, 5.73, 3.76], "Si94": [9.19, 3.06, 0.0], "Si95": [7.47, 3.69, 5.36], "Si96": [4.91, 7.8, 6.26], "Si97": [8.21, -0.95, 0.35], "Si98": [8.7, 6.79, 1.59], "Si99": [3.6, 4.21, 7.48], "Si100": [6.42, 3.61, 10.97], "Si101": [4.05, 5.35, 4.75], "Si102": [10.17, 1.27, 9.29], "Si103": [1.81, 6.64, 3.36], "Si104": [4.61, 1.87, -1.09], "Si105": [2.7, 0.56, 2.85], "Si106": [0.77, 5.55, 7.69], "Si107": [9.69, 3.58, 7.34], "Fe108": [7.13, 9.71, 6.02]}}, "gap_in_hse06_ev": 6.01, "gap_in_r2scan_ev": 4.84, "levels": [{"charges": "+1/0", "above_valence_edge_in_hse06_ev": 0.42, "below_conduction_edge_in_hse06_ev": 5.59, "above_valence_edge_in_r2scan_ev": 0.25, "notes_on_hse06": ["Here the spin changes on the atoms beside the Fe, and hardly on the Fe itself."]}, {"charges": "0/−1", "above_valence_edge_in_hse06_ev": 1.57, "below_conduction_edge_in_hse06_ev": 4.44, "above_valence_edge_in_r2scan_ev": 1.36}, {"charges": "−1/−2", "above_valence_edge_in_hse06_ev": 4.36, "below_conduction_edge_in_hse06_ev": 1.65, "above_valence_edge_in_r2scan_ev": 3.67}, {"charges": "−2/−3", "above_valence_edge_in_hse06_ev": 5.73, "below_conduction_edge_in_hse06_ev": 0.28, "above_valence_edge_in_r2scan_ev": 4.62}], "vertical_levels": [{"from_charge": "+1", "to_charge": "0", "above_valence_edge_in_hse06_ev": 1.65, "below_conduction_edge_in_hse06_ev": 4.36}, {"from_charge": "0", "to_charge": "−1", "above_valence_edge_in_hse06_ev": 3.2, "below_conduction_edge_in_hse06_ev": 2.81}, {"from_charge": "−1", "to_charge": "0", "above_valence_edge_in_hse06_ev": 0.24, "below_conduction_edge_in_hse06_ev": 5.77}, {"from_charge": "−1", "to_charge": "−2", "above_valence_edge_in_hse06_ev": 5.86, "below_conduction_edge_in_hse06_ev": 0.15}, {"from_charge": "−2", "to_charge": "−1", "above_valence_edge_in_hse06_ev": 2.7, "below_conduction_edge_in_hse06_ev": 3.31}, {"from_charge": "−3", "to_charge": "−2", "above_valence_edge_in_hse06_ev": 3.84, "below_conduction_edge_in_hse06_ev": 2.17}], "u_by_charge_in_hse06_ev": {"−1": 2.79, "−2": 1.37}, "states_in_hse06": [{"charge": "+1", "unpaired_electrons": 3, "carriers": "on or beside the defect", "lowest_of_the_charges_tried_at_fermi_levels": "below 0.42 eV", "formation_energy_in_r2scan_ev": 5.79, "correction_included_in_hse06_ev": 0.21, "bonds_of_the_added_Fe": "O at 1.70, O at 1.72, O at 1.76, O at 1.77 Å", "atoms_with_most_spin": [{"atom": "Fe108", "spin": 3.25}, {"atom": "O85", "spin": -0.46, "from_the_added_atom_angstrom": 1.7, "bonds": "Fe at 1.72, Hf at 2.12 Å"}, {"atom": "O76", "spin": -0.25, "from_the_added_atom_angstrom": 3.9, "bonds": "Hf at 2.06, Hf at 2.08, Hf at 2.25 Å"}, {"atom": "O44", "spin": 0.14, "from_the_added_atom_angstrom": 1.8, "bonds": "Si at 1.62, Fe at 1.77 Å"}], "other_minima": [{"uncorrected_energy_over_this_in_hse06_ev": -0.31, "unpaired_electrons": 5, "carriers": "some trapped elsewhere in the film"}, {"uncorrected_energy_over_this_in_hse06_ev": 0.08, "unpaired_electrons": 3}, {"uncorrected_energy_over_this_in_hse06_ev": 0.21, "unpaired_electrons": 5}, {"uncorrected_energy_over_this_in_hse06_ev": 0.41, "unpaired_electrons": 1}], "unpaired_electrons_tried_in_either_method": [1, 3, 5], "starts": {"HSE06": 9, "r²SCAN": 19}, "largest_force_ev_per_angstrom": 0.054, "relaxed_positions_of_atoms_that_moved_over_0.15_angstrom": {"Hf3": [10.49, 8.21, 5.11], "Hf11": [1.63, 8.72, 7.1], "Hf13": [9.55, 9.2, 8.65], "O20": [7.29, 0.12, 6.06], "O26": [7.69, 9.2, 7.59], "O28": [2.44, 1.77, 1.81], "O39": [8.33, 1.31, 3.88], "O45": [0.44, 2.12, 9.46], "O51": [2.01, 0.89, -0.71], "O54": [11.13, 1.26, 3.9], "O55": [2.12, -0.82, 8.54], "O76": [10.45, 9.8, 3.8], "O85": [8.6, 9.16, 5.06], "O87": [-0.61, 8.93, 7.18], "Si91": [6.99, 1.0, 4.7]}}, {"charge": "0", "unpaired_electrons": 4, "carriers": "on or beside the defect", "lowest_of_the_charges_tried_at_fermi_levels": "above 0.42 eV and below 1.57 eV", "formation_energy_in_r2scan_ev": 6.04, "bonds_of_the_added_Fe": "O at 1.68, O at 1.73, O at 1.79, O at 1.81 Å", "atoms_with_most_spin": [{"atom": "Fe108", "spin": 3.38}, {"atom": "O85", "spin": 0.17, "from_the_added_atom_angstrom": 1.7, "bonds": "Fe at 1.68, Hf at 1.99 Å"}, {"atom": "O44", "spin": 0.16, "from_the_added_atom_angstrom": 1.8, "bonds": "Si at 1.59, Fe at 1.81 Å"}, {"atom": "O26", "spin": 0.12, "from_the_added_atom_angstrom": 1.8, "bonds": "Fe at 1.79, Hf at 2.10, Hf at 2.12 Å"}], "unpaired_electrons_tried_in_either_method": [0, 2, 4], "starts": {"HSE06": 2, "r²SCAN": 13}, "largest_force_ev_per_angstrom": 0.02, "relaxed_positions_of_atoms_that_moved_over_0.15_angstrom": {"O20": [7.23, 0.17, 6.09], "O26": [7.57, 9.18, 7.64], "O39": [8.39, 1.33, 3.94], "O44": [5.39, 9.25, 5.89], "O46": [6.48, 2.45, 5.3], "O57": [3.38, 7.82, 6.95], "O85": [8.42, 9.22, 5.11], "Si91": [7.02, 1.01, 4.72]}}, {"charge": "−1", "unpaired_electrons": 5, "carriers": "on or beside the defect", "lowest_of_the_charges_tried_at_fermi_levels": "above 1.57 eV and below 4.36 eV", "formation_energy_in_r2scan_ev": 7.39, "correction_included_in_hse06_ev": 0.12, "bonds_of_the_added_Fe": "O at 1.80, O at 1.85, O at 1.87, O at 1.89 Å", "atoms_with_most_spin": [{"atom": "Fe108", "spin": 4.22}, {"atom": "O20", "spin": 0.2, "from_the_added_atom_angstrom": 1.8, "bonds": "Si at 1.59, Fe at 1.80 Å"}, {"atom": "O44", "spin": 0.17, "from_the_added_atom_angstrom": 1.8, "bonds": "Si at 1.58, Fe at 1.85 Å"}, {"atom": "O26", "spin": 0.17, "from_the_added_atom_angstrom": 1.9, "bonds": "Fe at 1.87, Hf at 1.97, Hf at 2.23 Å"}], "unpaired_electrons_tried_in_either_method": [1, 3, 5], "starts": {"HSE06": 1, "r²SCAN": 18}, "largest_force_ev_per_angstrom": 0.021, "relaxed_positions_of_atoms_that_moved_over_0.15_angstrom": {"Hf1": [1.95, 1.26, 8.56], "Hf3": [10.46, 8.18, 5.33], "Hf6": [3.04, 10.16, 9.81], "Hf9": [10.71, 9.33, 1.97], "Hf11": [1.76, 8.77, 7.08], "Hf13": [9.33, 9.14, 8.35], "Hf15": [1.01, 7.51, 10.72], "Hf18": [6.56, 8.52, 9.43], "O20": [7.81, -0.03, 5.8], "O21": [1.35, 9.44, 5.3], "O22": [1.32, 10.63, 2.37], "O26": [7.21, 9.66, 7.96], "O28": [2.32, 1.73, 1.79], "O29": [9.35, 2.31, 8.09], "O30": [4.69, 4.69, 3.43], "O32": [6.82, 4.65, 6.39], "O33": [3.0, 2.87, 8.09], "O34": [1.07, 0.95, 6.85], "O35": [7.73, 3.55, 0.41], "O37": [9.95, -0.24, 8.76], "O38": [8.2, 9.67, 10.11], "O39": [8.34, 1.45, 3.65], "O42": [3.97, 0.73, 9.36], "O44": [5.56, 8.99, 5.58], "O45": [0.33, 1.97, 9.41], "O47": [10.05, 2.96, 1.38], "O49": [11.19, 4.11, 6.98], "O50": [0.65, 6.88, 6.54], "O51": [2.04, 0.97, -0.78], "O53": [5.86, 2.28, 10.41], "O54": [11.14, 1.21, 3.89], "O55": [2.3, -0.78, 8.5], "O57": [3.55, 7.77, 6.99], "O58": [9.57, 10.27, 0.71], "O62": [2.68, 0.94, 4.4], "O63": [4.95, 6.47, 5.22], "O64": [3.88, 4.14, 5.95], "O68": [2.28, 9.13, 11.35], "O72": [0.17, 6.01, 9.05], "O76": [10.46, 9.71, 3.95], "O83": [3.68, 2.85, -0.22], "O84": [7.02, 8.99, 0.01], "O85": [8.77, 8.65, 6.29], "O87": [-0.23, 9.01, 7.38], "O90": [1.23, 3.43, 0.18], "Si91": [7.19, 0.89, 4.66], "Si96": [5.0, 7.68, 6.26], "Si97": [8.31, -1.02, 0.48], "Si102": [10.03, 1.3, 9.18], "Si106": [0.72, 5.65, 7.59]}}, {"charge": "−2", "unpaired_electrons": 4, "carriers": "on or beside the defect", "lowest_of_the_charges_tried_at_fermi_levels": "above 4.36 eV and below 5.73 eV", "formation_energy_in_r2scan_ev": 11.06, "correction_included_in_hse06_ev": 0.41, "bonds_of_the_added_Fe": "O at 1.85, O at 1.91, O at 2.09, O at 2.14 Å", "atoms_with_most_spin": [{"atom": "Fe108", "spin": 3.65}, {"atom": "O20", "spin": 0.11, "from_the_added_atom_angstrom": 1.8, "bonds": "Fe at 1.85, Hf at 1.90 Å"}, {"atom": "O44", "spin": 0.1, "from_the_added_atom_angstrom": 1.9, "bonds": "Si at 1.57, Fe at 1.91 Å"}], "unpaired_electrons_tried_in_either_method": [0, 2, 4], "starts": {"HSE06": 1, "r²SCAN": 26}, "largest_force_ev_per_angstrom": 0.023, "relaxed_positions_of_atoms_that_moved_over_0.15_angstrom": {"Hf1": [1.92, 1.21, 8.56], "Hf3": [9.33, 8.99, 5.22], "Hf9": [10.75, 9.44, 1.89], "Hf10": [5.85, 0.58, 1.7], "Hf11": [1.58, 8.69, 6.86], "Hf12": [10.0, 2.74, 3.67], "Hf13": [9.64, 9.21, 8.42], "Hf17": [1.18, 0.17, 5.13], "Hf18": [6.46, 8.59, 9.16], "O19": [9.76, 5.83, 2.23], "O20": [6.3, -1.06, 8.73], "O21": [1.85, 9.73, 5.26], "O23": [5.59, 6.57, 10.0], "O24": [9.12, 8.26, 2.21], "O25": [11.15, 6.4, -0.26], "O26": [8.28, 8.95, 6.99], "O27": [4.61, 8.14, 0.96], "O28": [2.46, 1.76, 1.7], "O30": [4.63, 4.67, 3.41], "O31": [7.45, 3.88, 3.94], "O32": [6.75, 4.24, 6.56], "O37": [10.28, -0.17, 8.95], "O38": [8.21, 9.69, 9.84], "O39": [8.67, 1.29, 3.67], "O44": [5.38, 8.99, 5.47], "O45": [0.43, 2.19, 9.44], "O46": [6.87, 1.74, 5.46], "O47": [10.03, 3.14, 1.54], "O51": [1.96, 0.95, -0.81], "O52": [7.99, 6.97, 9.01], "O53": [5.82, 2.23, 10.38], "O54": [11.4, 1.58, 3.99], "O56": [7.55, 0.28, 0.77], "O57": [3.47, 7.71, 6.95], "O59": [0.38, 7.22, 3.84], "O62": [2.83, 1.02, 4.31], "O63": [4.99, 6.38, 5.26], "O64": [3.82, 4.09, 5.92], "O66": [4.43, 8.69, 9.54], "O68": [2.24, 9.1, 11.32], "O70": [9.03, 3.18, 5.84], "O74": [6.43, -0.04, 3.49], "O76": [10.55, 9.98, 3.89], "O81": [9.25, 7.04, 4.69], "O82": [10.59, 4.61, 4.21], "O85": [7.94, 10.59, 4.93], "O87": [-0.47, 9.23, 6.78], "O89": [2.78, 7.88, 3.03], "O90": [1.19, 3.45, 0.25], "Si91": [7.52, 0.53, 4.51], "Si92": [2.22, 2.23, 0.16], "Si93": [10.27, 6.12, 3.85], "Si95": [7.4, 3.28, 5.46], "Si97": [8.33, -1.01, 0.23], "Si101": [3.98, 5.22, 4.78], "Fe108": [6.57, 10.12, 6.44]}}, {"charge": "−3", "unpaired_electrons": 3, "carriers": "on or beside the defect", "lowest_of_the_charges_tried_at_fermi_levels": "above 5.73 eV", "formation_energy_in_r2scan_ev": 15.68, "correction_included_in_hse06_ev": 0.92, "bonds_of_the_added_Fe": "O at 1.83, O at 1.85 Å", "atoms_with_most_spin": [{"atom": "Fe108", "spin": 3.06}, {"atom": "Hf18", "spin": -0.12, "from_the_added_atom_angstrom": 2.6, "bonds": "O at 1.89, O at 2.08, O at 2.15, O at 2.18, O at 2.21, O at 2.77 Å"}], "other_minima": [{"uncorrected_energy_over_this_in_hse06_ev": 0.21, "unpaired_electrons": 3}, {"uncorrected_energy_over_this_in_hse06_ev": 0.26, "unpaired_electrons": 5, "carriers": "some trapped elsewhere in the film"}], "unpaired_electrons_tried_in_either_method": [1, 3, 5], "starts": {"HSE06": 3, "r²SCAN": 25}, "largest_force_ev_per_angstrom": 0.035, "relaxed_positions_of_atoms_that_moved_over_0.15_angstrom": {"Hf3": [9.19, 9.06, 5.33], "Hf9": [10.72, 9.45, 1.9], "Hf10": [5.84, 0.59, 1.72], "Hf12": [9.94, 2.77, 3.7], "Hf16": [6.1, 7.29, 0.18], "Hf17": [1.1, 0.17, 5.13], "Hf18": [6.43, 9.07, 8.53], "O19": [9.74, 5.83, 2.23], "O20": [6.41, -0.38, 8.56], "O21": [1.77, 9.75, 5.31], "O24": [9.17, 8.24, 2.17], "O26": [8.15, 8.94, 7.13], "O27": [4.53, 8.09, 0.95], "O30": [4.61, 4.65, 3.37], "O31": [7.45, 3.91, 3.95], "O32": [6.79, 4.33, 6.57], "O37": [10.18, -0.3, 9.1], "O38": [8.0, 9.55, 9.92], "O39": [8.63, 1.32, 3.71], "O44": [5.19, 9.03, 5.24], "O46": [6.85, 1.79, 5.5], "O47": [9.96, 3.13, 1.57], "O51": [1.97, 0.88, -0.67], "O52": [8.17, 6.95, 8.89], "O54": [11.36, 1.62, 4.01], "O56": [7.53, 0.3, 0.78], "O57": [3.41, 7.73, 6.88], "O59": [0.36, 7.21, 3.86], "O62": [2.81, 1.0, 4.37], "O63": [4.94, 6.42, 5.15], "O64": [3.88, 4.09, 5.91], "O70": [9.03, 3.17, 5.86], "O73": [5.85, 7.31, 7.37], "O74": [6.38, 0.03, 3.54], "O76": [10.49, 9.97, 3.92], "O81": [9.19, 7.13, 4.68], "O82": [10.5, 4.66, 4.25], "O84": [7.1, 9.02, 0.33], "O85": [7.93, 10.61, 4.94], "O87": [-0.58, 9.21, 6.89], "O89": [2.76, 7.86, 3.08], "Si91": [7.49, 0.56, 4.56], "Si93": [10.21, 6.17, 3.86], "Si95": [7.4, 3.33, 5.49], "Si96": [4.85, 7.74, 6.09], "Si101": [3.97, 5.21, 4.74], "Fe108": [5.66, 10.38, 6.41]}}]}